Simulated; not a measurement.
{"formula": "Ba2Pt6ZnB", "space_group": "R-3m", "property": "electric field gradients and quadrupole couplings", "method": {"name": "r²SCAN", "program": "dft", "known_error": "These runs use's own PAW data, which differ from the ground state's."}, "notes": ["The gradients are for atoms at rest. Vzz is the tensor's principal value of largest size. A coupling is the size of eQVzz/h, for the isotope's tabulated quadrupole moment Q (Stone, IAEA, INDC(NDS)-0833, 2021).", "Spin–orbit coupling is left out, which can move the gradients at and beside Pt. In our tests it moved some heavy elements' by next to nothing, and Bi's in Bi₂Se₃ by over half.", "We haven't compared a gradient at Pt with measurement, so the known error doesn't cover it."], "caution": "Some of these results are doubtful; see the notes after them.", "structure": {"cell": {"a": 5.957, "c": 19.011}, "sites": [["Ba", "6c", 0, 0, 0.2866], ["Pt", "18h", 0.1519, 0.8481, 0.1112], ["Zn", "3a", 0, 0, 0], ["B", "3b", 0, 0, 0.5]], "relaxed_in": "r²SCAN", "starting_structure": "a calculated one from the Alexandria database"}, "values": {"sites": {"Ba": {"Vzz_1e21_V_per_m2": -2.24, "asymmetry": 0.0, "isotope": "137Ba", "quadrupole_coupling_size_MHz": 12.8, "highest_NQR_line_MHz": 6.38}, "Pt": {"Vzz_1e21_V_per_m2": -21.5, "asymmetry": 0.07, "Vzz_axis": "towards a neighbouring B"}, "Zn": {"Vzz_1e21_V_per_m2": -9.63, "asymmetry": 0.0, "isotope": "67Zn", "quadrupole_coupling_size_MHz": 28.4, "highest_NQR_line_MHz": 8.52}, "B": {"Vzz_1e21_V_per_m2": 0.05, "asymmetry": 0.0, "isotope": "11B", "quadrupole_coupling_size_MHz": 0.052, "highest_NQR_line_MHz": 0.026}}}, "ground_state": {"method": "r²SCAN", "program": "dft", "energy_above_hull_meV_per_atom": 70, "magnetic_order": "none"}, "notes_on_the_results": {"notes": ["Among the atoms of Pt, Vzz lies along 3 different directions.", "By Löwdin's projections in the DFT code, Pt's d orbitals hold 9.05 electrons, and dxy + dx²−y² − (dxz + dyz)/2 − dz² is +0.26, with z along the axis of Vzz. These counts move charge from anions to cations, so they compare only between sites with like neighbours, and to about 0.03 electron. A positive imbalance makes Vzz more positive, but uneven p orbitals, which aren't counted, often outweigh it.", "The gradient at Pt is what is left of large parts that cancel.", "At Ba, Zn and B, a coarser mesh of k-points may change the gradient by up to a quarter, or by 0.04 × 10²¹ V/m² where it is small."]}, "run_times": {"this_property": ["r²SCAN single point with electric field gradients (10 atoms, 2,646 k-points): 69 s on 4 vCPUs (Intel Xeon).", "r²SCAN single point with electric field gradients on a coarser k-mesh as a check (10 atoms, 11×11×11 k-mesh): 1.7 min on 4 vCPUs (Intel Xeon).", "r²SCAN single point (10 atoms, 675 k-points): 51 s on 4 vCPUs (Intel Xeon).", "Together these used 15 vCPU-minutes."]}}